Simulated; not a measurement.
{"material": "amorphous Si₃N₄ on GaSb", "family": "amorphous insulators on silicon, germanium and other cubic channels", "design": {"channel": "GaSb", "host": "Si", "guest": null, "share": 0.2, "nitrogen": 1}, "what": "one periodic stack of amorphous Si₃N₄ and GaSb(001), with two interfaces", "formula": "Ga48N124Sb40Si87", "method": "A stack is periodic, with two abrupt interfaces on GaSb(001), and has no native oxide, interlayer, hydrogen or fixed charge. Both of the channel's faces end in Ga. The insulator has just enough extra anions to take the electrons of the faces' cut bonds. The insulator was melted and quenched between the faces by the learned potential PET-MAD, with every mass set to 25 u, under restraints that keep the channel whole, its back bonds free of anions, the anions apart and the film unpolarised. Then r²SCAN relaxed it for up to about eight steps at one k-point, with the channel's inner planes held, and lined up the two sides by the potentials at their atoms. The insulator's edges are medians over 4 cells of the glass alone, which PET-MAD quenched and r²SCAN relaxed. They are from PBE0 with 1/ε∞ of exact exchange, in one snapshot of PET-MAD's zero-point and 300 K vibrations. The channel's edges are HSE06's at r²SCAN's lattice, with the valence edge raised as spin–orbit coupling raises r²SCAN's. The code is our DFT code, but for the channel's lattice and spin–orbit shift and the glass's ε∞, which are VASP's.", "check_against_measurements": {"summary": "This method failed its check, against internal photoemission from one group on 12 channels and photoemission from seven groups on silicon. Between channels, a change in the insulator's conduction edge over the channel's valence edge was 0.68 eV off (root mean square), where 0.5 was allowed and predicting no change gives 0.70. A change of insulator was 0.69 eV off for electrons, against 0.64, and 0.87 for holes, against 0.92. Without silica, both were about twice as far off as predicting no change. Against internal photoemission, the conduction edges of insulators other than silica lay 0.5 eV too low on silicon, on average, and 0.5 eV too high on germanium. Barriers for holes were 0.7 eV too high on average, and Al₂O₃'s and HfO₂'s on silicon 0.9 to 2.3 eV too high. Nine of the alloy channels weren't compared, SiGe among them. The channel's gap, which the barrier for electrons subtracts, is unchecked, as are the density, the permittivity and the bonds.", "properties": {}}, "caveats": ["The potential feels no long-range field, and it sets where the ions near the interface end up, and so the interface's dipole. Melting eight pairs again in r²SCAN moved their mean barriers by up to 0.7 eV, and the standard errors leave that out.", "A stack has a gap if r²SCAN gives it over 0.3 eV at its one k-point. The others are averaged in, and the mean is unsound if they are the majority.", "By our own rule, a cell is partly crystallised if its cations' strongest Bragg peak is over half a perfect crystal's. Glassy ones have 0.15 to 0.4 of it, and some lie between.", "The hybrid's gaps of these glasses can miss those of real films by about 2 eV either way. Silica's is 9.9 eV against a measured 8.9 (Afanas'ev and Stesmans, 2000)."], "this_stack": {"electron_barrier_ev": null, "hole_barrier_ev": null, "r2scan_gap_at_one_k_point_ev": 0.024}, "mean_of_all_stacks": {"electron_barrier_ev": null, "hole_barrier_ev": null, "percent_with_a_gap": 40.0}, "partly_crystallised": false, "strongest_bragg_peak_of_the_cations": 0.165, "mean_atom_of_the_channel_faces": {"bonds_to_insulator_anions": 1.875, "bonds_to_insulator_cations": 0.375, "bonds_along_the_face": 0.0, "share_with_under_four_bonds": 0.125}, "largest_force_left_ev_angstrom": 0.077, "quench_ps": 13.8, "structure_from_learned_potential": {"lattice_angstrom": [[12.272, 0.0, 0.0], [0.0, 12.272, 0.0], [0.0, 0.0, 33.69]], "sites_fractional": [["Ga", 0.0228, 0.9889, 0.4462], ["Ga", 0.2561, 0.2655, 0.4557], ["Ga", 0.0042, 0.5115, 0.468], ["Ga", 0.2981, 0.7709, 0.4528], ["Ga", 0.4651, 0.0061, 0.4545], ["Ga", 0.7524, 0.2211, 0.4504], ["Ga", 0.453, 0.5001, 0.4749], ["Ga", 0.7766, 0.8077, 0.4648], ["Sb", 0.1109, 0.379, 0.4139], ["Sb", 0.3678, 0.1378, 0.4061], ["Sb", 0.143, 0.8608, 0.4029], ["Sb", 0.3925, 0.6191, 0.4118], ["Sb", 0.6139, 0.3732, 0.4205], ["Sb", 0.8948, 0.1257, 0.4047], ["Sb", 0.6221, 0.8877, 0.4139], ["Sb", 0.8713, 0.635, 0.4199], ["Ga", 0.0069, 0.2573, 0.3619], ["Ga", 0.2517, 0.0034, 0.362], ["Ga", 0.9944, 0.7434, 0.3652], ["Ga", 0.2472, 0.4993, 0.3675], ["Ga", 0.5072, 0.2584, 0.3655], ["Ga", 0.7519, 0.0014, 0.365], ["Ga", 0.5111, 0.7552, 0.3654], ["Ga", 0.7423, 0.4962, 0.371], ["Sb", 0.125, 0.125, 0.3187], ["Sb", 0.375, 0.375, 0.3187], ["Sb", 0.125, 0.625, 0.3187], ["Sb", 0.375, 0.875, 0.3187], ["Sb", 0.625, 0.125, 0.3187], ["Sb", 0.875, 0.375, 0.3187], ["Sb", 0.625, 0.625, 0.3187], ["Sb", 0.875, 0.875, 0.3187], ["Ga", 0.0, 0.0, 0.2732], ["Ga", 0.25, 0.25, 0.2732], ["Ga", 0.0, 0.5, 0.2732], ["Ga", 0.25, 0.75, 0.2732], ["Ga", 0.5, 0.0, 0.2732], ["Ga", 0.75, 0.25, 0.2732], ["Ga", 0.5, 0.5, 0.2732], ["Ga", 0.75, 0.75, 0.2732], ["Sb", 0.125, 0.375, 0.2277], ["Sb", 0.375, 0.125, 0.2277], ["Sb", 0.125, 0.875, 0.2277], ["Sb", 0.375, 0.625, 0.2277], ["Sb", 0.625, 0.375, 0.2277], ["Sb", 0.875, 0.125, 0.2277], ["Sb", 0.625, 0.875, 0.2277], ["Sb", 0.875, 0.625, 0.2277], ["Ga", 0.0, 0.25, 0.1821], ["Ga", 0.25, 0.0, 0.1821], ["Ga", 0.0, 0.75, 0.1821], ["Ga", 0.25, 0.5, 0.1821], ["Ga", 0.5, 0.25, 0.1821], ["Ga", 0.75, 0.0, 0.1821], ["Ga", 0.5, 0.75, 0.1821], ["Ga", 0.75, 0.5, 0.1821], ["Sb", 0.125, 0.125, 0.1366], ["Sb", 0.375, 0.375, 0.1366], ["Sb", 0.125, 0.625, 0.1366], ["Sb", 0.375, 0.875, 0.1366], ["Sb", 0.625, 0.125, 0.1366], ["Sb", 0.875, 0.375, 0.1366], ["Sb", 0.625, 0.625, 0.1366], ["Sb", 0.875, 0.875, 0.1366], ["Ga", 0.9988, 0.0018, 0.0926], ["Ga", 0.2563, 0.2465, 0.0929], ["Ga", 0.9943, 0.5048, 0.0936], ["Ga", 0.2589, 0.7458, 0.0892], ["Ga", 0.5051, 0.9966, 0.0888], ["Ga", 0.7345, 0.2613, 0.0866], ["Ga", 0.5027, 0.498, 0.0897], ["Ga", 0.7528, 0.7447, 0.0877], ["Sb", 0.1304, 0.3851, 0.0563], ["Sb", 0.3788, 0.1274, 0.0442], ["Sb", 0.1438, 0.8964, 0.0501], ["Sb", 0.3908, 0.6256, 0.042], ["Sb", 0.6176, 0.3943, 0.0333], ["Sb", 0.8693, 0.1238, 0.046], ["Sb", 0.6253, 0.8655, 0.0371], ["Sb", 0.8879, 0.6243, 0.0414], ["Ga", 0.025, 0.235, 0.013], ["Ga", 0.2339, 0.0383, 0.9966], ["Ga", 0.0136, 0.7845, 0.0073], ["Ga", 0.2457, 0.5024, 0.0019], ["Ga", 0.4254, 0.3011, 0.0002], ["Ga", 0.806, 0.9484, 0.0065], ["Ga", 0.5498, 0.7056, 0.9848], ["Ga", 0.7702, 0.5266, 0.9835], ["N", 0.8929, 0.7545, 0.7255], ["Si", 0.944, 0.3124, 0.6112], ["Si", 0.4762, 0.7784, 0.7288], ["N", 0.2397, 0.2535, 0.5884], ["Si", 0.9901, 0.3984, 0.548], ["Si", 0.5981, 0.5658, 0.5553], ["Si", 0.6038, 0.5755, 0.9226], ["Si", 0.7145, 0.143, 0.8975], ["N", 0.7505, 0.7278, 0.7875], ["N", 0.818, 0.4233, 0.945], ["N", 0.1518, 0.4469, 0.6811], ["Si", 0.8066, 0.9266, 0.8768], ["N", 0.8804, 0.725, 0.911], ["Si", 0.3753, 0.3963, 0.7627], ["N", 0.4011, 0.3697, 0.6363], ["Si", 0.7101, 0.5572, 0.6752], ["N", 0.9008, 0.8597, 0.9807], ["N", 0.4849, 0.5798, 0.5235], ["Si", 0.3003, 0.24, 0.8284], ["N", 0.0873, 0.7886, 0.9476], ["N", 0.0308, 0.3966, 0.8002], ["N", 0.5139, 0.8501, 0.5577], ["Si", 0.4009, 0.8184, 0.5847], ["N", 0.2068, 0.1352, 0.8317], ["Si", 0.1072, 0.9238, 0.7311], ["N", 0.8402, 0.2579, 0.6383], ["N", 0.3613, 0.4982, 0.9023], ["N", 0.8946, 0.9251, 0.4768], ["N", 0.5945, 0.9075, 0.8203], ["N", 0.358, 0.768, 0.6985], ["N", 0.9143, 0.4811, 0.5171], ["Si", 0.9679, 0.0286, 0.5707], ["N", 0.5078, 0.5343, 0.5945], ["Si", 0.3786, 0.308, 0.6815], ["N", 0.9422, 0.8143, 0.6478], ["N", 0.3102, 0.9264, 0.5565], ["Si", 0.5946, 0.9099, 0.8731], ["Si", 0.2363, 0.4967, 0.7197], ["Si", 0.99, 0.3063, 0.767], ["Si", 0.1513, 0.1648, 0.6101], ["N", 0.6676, 0.6849, 0.5693], ["Si", 0.4812, 0.1989, 0.7964], ["N", 0.295, 0.4706, 0.5645], ["N", 0.8379, 0.9135, 0.8255], ["N", 0.4848, 0.644, 0.9376], ["Si", 0.8092, 0.4721, 0.758], ["Si", 0.1987, 0.7099, 0.597], ["N", 0.0884, 0.1193, 0.5671], ["N", 0.1322, 0.8435, 0.6903], ["N", 0.4348, 0.0951, 0.9245], ["Si", 0.8106, 0.2066, 0.5374], ["N", 0.1815, 0.6241, 0.7154], ["N", 0.4215, 0.3112, 0.9086], ["Si", 0.2245, 0.7584, 0.7141], ["Si", 0.163, 0.2825, 0.9625], ["Si", 0.4777, 0.1935, 0.8949], ["Si", 0.5995, 0.3167, 0.5673], ["N", 0.567, 0.9893, 0.7013], ["N", 0.6184, 0.3449, 0.6176], ["Si", 0.5848, 0.4108, 0.8007], ["Si", 0.3471, 0.6218, 0.9269], ["N", 0.71, 0.0937, 0.4823], ["N", 0.6885, 0.6494, 0.9553], ["Si", 0.2212, 0.4461, 0.5192], ["N", 0.8976, 0.5626, 0.8504], ["N", 0.1456, 0.1606, 0.985], ["Si", 0.8451, 0.9169, 0.636], ["N", 0.9855, 0.4426, 0.6005], ["Si", 0.4717, 0.95, 0.7969], ["N", 0.2297, 0.5964, 0.9561], ["N", 0.1079, 0.9504, 0.4975], ["N", 0.2249, 0.7571, 0.5023], ["N", 0.2952, 0.7458, 0.9091], ["Si", 0.7912, 0.9954, 0.5047], ["N", 0.8646, 0.0755, 0.5389], ["Si", 0.9432, 0.8412, 0.9327], ["N", 0.3362, 0.6937, 0.5832], ["Si", 0.1287, 0.3095, 0.6825], ["N", 0.9105, 0.1489, 0.7033], ["N", 0.1136, 0.5702, 0.8152], ["N", 0.7008, 0.1406, 0.729], ["Si", 0.4062, 0.2767, 0.5117], ["N", 0.0103, 0.2119, 0.8579], ["N", 0.5189, 0.2432, 0.4867], ["N", 0.5244, 0.8789, 0.6951], ["N", 0.857, 0.3379, 0.7521], ["Si", 0.6072, 0.2483, 0.7271], ["Si", 0.8968, 0.2915, 0.8758], ["N", 0.3708, 0.4378, 0.7098], ["N", 0.5112, 0.0373, 0.5095], ["N", 0.9181, 0.9448, 0.903], ["Si", 0.9772, 0.7323, 0.5625], ["N", 0.7345, 0.5506, 0.7257], ["Si", 0.2981, 0.8362, 0.7909], ["N", 0.9936, 0.3826, 0.8922], ["N", 0.9692, 0.8852, 0.5601], ["N", 0.2116, 0.0587, 0.6343], ["N", 0.0688, 0.2781, 0.7254], ["Si", 0.2415, 0.0915, 0.6838], ["N", 0.7764, 0.3784, 0.8642], ["N", 0.7225, 0.8752, 0.517], ["N", 0.6938, 0.0201, 0.88], ["N", 0.6148, 0.231, 0.9012], ["N", 0.4782, 0.0734, 0.7708], ["N", 0.3748, 0.8954, 0.6262], ["Si", 0.8947, 0.7014, 0.774], ["Si", 0.102, 0.5797, 0.6741], ["N", 0.7572, 0.6818, 0.6576], ["N", 0.0845, 0.6744, 0.8818], ["N", 0.7851, 0.4756, 0.6428], ["Si", 0.1205, 0.6986, 0.8336], ["N", 0.0001, 0.1681, 0.7804], ["Si", 0.2553, 0.9487, 0.6064], ["N", 0.2107, 0.348, 0.8403], ["N", 0.5209, 0.4233, 0.8422], ["Si", 0.9741, 0.9011, 0.8067], ["N", 0.5475, 0.6582, 0.7375], ["N", 0.4317, 0.1862, 0.8442], ["Si", 0.7154, 0.3503, 0.9115], ["N", 0.2957, 0.9322, 0.96], ["Si", 0.2329, 0.8952, 0.5096], ["N", 0.3381, 0.9447, 0.821], ["N", 0.0012, 0.7601, 0.8054], ["Si", 0.7317, 0.3438, 0.6479], ["Si", 0.3301, 0.8277, 0.8687], ["N", 0.7019, 0.3185, 0.6972], ["N", 0.1954, 0.2984, 0.9138], ["N", 0.6687, 0.2036, 0.5512], ["N", 0.1153, 0.3495, 0.5305], ["Si", 0.6596, 0.8275, 0.5585], ["Si", 0.505, 0.5258, 0.719], ["Si", 0.1654, 0.443, 0.8073], ["N", 0.3548, 0.0186, 0.6962], ["N", 0.7058, 0.5007, 0.7974], ["Si", 0.4662, 0.0785, 0.7189], ["Si", 0.3962, 0.8914, 0.6756], ["N", 0.2788, 0.1988, 0.5091], ["N", 0.4299, 0.8339, 0.7717], ["N", 0.3628, 0.271, 0.7823], ["N", 0.9922, 0.7319, 0.5094], ["N", 0.2031, 0.8439, 0.7555], ["Si", 0.1231, 0.6721, 0.5144], ["Si", 0.7235, 0.8707, 0.7982], ["N", 0.5009, 0.4594, 0.763], ["N", 0.4794, 0.2199, 0.7047], ["Si", 0.9628, 0.4251, 0.9403], ["Si", 0.1171, 0.6463, 0.9323], ["Si", 0.0309, 0.1406, 0.7319], ["Si", 0.4842, 0.4227, 0.8888], ["Si", 0.8035, 0.2348, 0.7203], ["N", 0.0783, 0.9828, 0.8256], ["N", 0.1613, 0.8485, 0.6065], ["N", 0.2914, 0.3628, 0.9749], ["N", 0.4557, 0.3079, 0.5596], ["N", 0.0044, 0.5614, 0.9367], ["Si", 0.9064, 0.5404, 0.6236], ["N", 0.5706, 0.511, 0.6741], ["Si", 0.0635, 0.127, 0.8234], ["Si", 0.2143, 0.8481, 0.9318], ["Si", 0.8622, 0.8928, 0.727], ["N", 0.9621, 0.5888, 0.6692], ["Si", 0.9206, 0.1482, 0.653], ["Si", 0.7628, 0.5135, 0.8508], ["N", 0.9779, 0.94, 0.7531], ["N", 0.9205, 0.0365, 0.6212], ["Si", 0.9828, 0.5238, 0.8122], ["N", 0.2505, 0.4557, 0.7679], ["N", 0.3598, 0.9054, 0.4828], ["N", 0.1441, 0.5452, 0.496], ["Si", 0.7445, 0.7097, 0.9091], ["Si", 0.6726, 0.63, 0.7634], ["N", 0.2546, 0.2368, 0.6818], ["N", 0.5981, 0.4389, 0.921], ["N", 0.8052, 0.294, 0.4965], ["Si", 0.763, 0.7139, 0.6064], ["N", 0.0492, 0.2347, 0.6399], ["Si", 0.3965, 0.5706, 0.5649], ["N", 0.7441, 0.9242, 0.7526], ["Si", 0.5981, 0.1457, 0.508], ["Si", 0.3449, 0.3475, 0.5893], ["N", 0.9091, 0.2861, 0.5631], ["N", 0.8207, 0.2193, 0.9088], ["Si", 0.176, 0.2221, 0.5421], ["Si", 0.9566, 0.622, 0.8921], ["N", 0.1437, 0.674, 0.6409], ["Si", 0.3775, 0.9782, 0.9199], ["N", 0.2436, 0.9353, 0.888], ["N", 0.802, 0.9497, 0.6838], ["Si", 0.31, 0.3767, 0.9225], ["N", 0.0391, 0.3455, 0.9717], ["Si", 0.2164, 0.9995, 0.8425], ["Si", 0.4377, 0.9375, 0.5268], ["Si", 0.5228, 0.4433, 0.6318], ["N", 0.6917, 0.6029, 0.881], ["N", 0.6999, 0.8291, 0.8901], ["N", 0.5924, 0.2766, 0.779], ["N", 0.1337, 0.0579, 0.7158], ["N", 0.6746, 0.4455, 0.5435], ["N", 0.7502, 0.8547, 0.6023], ["N", 0.9115, 0.5622, 0.7709], ["Si", 0.9942, 0.8734, 0.5096], ["Si", 0.8884, 0.7077, 0.678], ["N", 0.2508, 0.7585, 0.8297], ["Si", 0.699, 0.0058, 0.715], ["N", 0.3341, 0.3927, 0.4889], ["Si", 0.7912, 0.4159, 0.5176], ["Si", 0.1052, 0.3094, 0.8758], ["N", 0.8858, 0.6542, 0.5912], ["N", 0.4579, 0.89, 0.8878], ["Si", 0.0834, 0.8054, 0.6462], ["N", 0.1041, 0.6664, 0.5649]]}, "structure_after_r2scan": {"lattice_angstrom": [[12.272, 0.0, 0.0], [0.0, 12.272, 0.0], [0.0, 0.0, 33.69]], "sites_fractional": [["Ga", 0.0121, 0.9817, 0.4452], ["Ga", 0.2495, 0.2617, 0.4537], ["Ga", 0.9934, 0.4987, 0.4675], ["Ga", 0.2866, 0.7635, 0.45], ["Ga", 0.456, 0.0005, 0.4546], ["Ga", 0.7448, 0.2069, 0.4506], ["Ga", 0.4465, 0.4887, 0.4732], ["Ga", 0.7678, 0.7972, 0.4626], ["Sb", 0.105, 0.3751, 0.413], ["Sb", 0.3695, 0.1391, 0.4063], ["Sb", 0.1396, 0.8628, 0.4015], ["Sb", 0.3866, 0.614, 0.411], ["Sb", 0.6198, 0.3779, 0.4264], ["Sb", 0.8895, 0.1215, 0.4044], ["Sb", 0.6142, 0.8843, 0.4139], ["Sb", 0.8697, 0.63, 0.4201], ["Ga", 0.0035, 0.2536, 0.3613], ["Ga", 0.2534, 0.0056, 0.3618], ["Ga", 0.9921, 0.7407, 0.3651], ["Ga", 0.2439, 0.4964, 0.3668], ["Ga", 0.5122, 0.2643, 0.367], ["Ga", 0.7469, 0.9966, 0.3647], ["Ga", 0.5066, 0.7513, 0.3651], ["Ga", 0.741, 0.4966, 0.3716], ["Sb", 0.125, 0.125, 0.3187], ["Sb", 0.375, 0.375, 0.3187], ["Sb", 0.125, 0.625, 0.3187], ["Sb", 0.375, 0.875, 0.3187], ["Sb", 0.625, 0.125, 0.3187], ["Sb", 0.875, 0.375, 0.3187], ["Sb", 0.625, 0.625, 0.3187], ["Sb", 0.875, 0.875, 0.3187], ["Ga", 0.0, 0.0, 0.2732], ["Ga", 0.25, 0.25, 0.2732], ["Ga", 0.0, 0.5, 0.2732], ["Ga", 0.25, 0.75, 0.2732], ["Ga", 0.5, 0.0, 0.2732], ["Ga", 0.75, 0.25, 0.2732], ["Ga", 0.5, 0.5, 0.2732], ["Ga", 0.75, 0.75, 0.2732], ["Sb", 0.125, 0.375, 0.2277], ["Sb", 0.375, 0.125, 0.2277], ["Sb", 0.125, 0.875, 0.2277], ["Sb", 0.375, 0.625, 0.2277], ["Sb", 0.625, 0.375, 0.2277], ["Sb", 0.875, 0.125, 0.2277], ["Sb", 0.625, 0.875, 0.2277], ["Sb", 0.875, 0.625, 0.2277], ["Ga", 0.0, 0.25, 0.1821], ["Ga", 0.25, 0.0, 0.1821], ["Ga", 0.0, 0.75, 0.1821], ["Ga", 0.25, 0.5, 0.1821], ["Ga", 0.5, 0.25, 0.1821], ["Ga", 0.75, 0.0, 0.1821], ["Ga", 0.5, 0.75, 0.1821], ["Ga", 0.75, 0.5, 0.1821], ["Sb", 0.125, 0.125, 0.1366], ["Sb", 0.375, 0.375, 0.1366], ["Sb", 0.125, 0.625, 0.1366], ["Sb", 0.375, 0.875, 0.1366], ["Sb", 0.625, 0.125, 0.1366], ["Sb", 0.875, 0.375, 0.1366], ["Sb", 0.625, 0.625, 0.1366], ["Sb", 0.875, 0.875, 0.1366], ["Ga", 0.9971, 0.0018, 0.0927], ["Ga", 0.2571, 0.246, 0.0933], ["Ga", 0.9936, 0.5053, 0.0935], ["Ga", 0.2581, 0.7463, 0.0897], ["Ga", 0.5066, 0.9953, 0.0884], ["Ga", 0.7354, 0.2581, 0.0869], ["Ga", 0.5015, 0.4993, 0.0894], ["Ga", 0.7534, 0.7428, 0.0868], ["Sb", 0.1249, 0.3783, 0.0564], ["Sb", 0.3737, 0.1204, 0.0442], ["Sb", 0.1384, 0.8908, 0.0497], ["Sb", 0.382, 0.6198, 0.0411], ["Sb", 0.6129, 0.3885, 0.0332], ["Sb", 0.8638, 0.1174, 0.0454], ["Sb", 0.6199, 0.8583, 0.0358], ["Sb", 0.8845, 0.6168, 0.0394], ["Ga", 0.0194, 0.2276, 0.0141], ["Ga", 0.2276, 0.0293, 0.9968], ["Ga", 0.0087, 0.777, 0.007], ["Ga", 0.238, 0.4902, 0.0017], ["Ga", 0.419, 0.2929, 0.0006], ["Ga", 0.7998, 0.9409, 0.0062], ["Ga", 0.54, 0.6944, 0.9849], ["Ga", 0.7587, 0.5121, 0.9836], ["N", 0.8824, 0.7374, 0.7248], ["Si", 0.9351, 0.2973, 0.6093], ["Si", 0.4681, 0.7633, 0.7286], ["N", 0.2303, 0.2369, 0.5869], ["Si", 0.9757, 0.3816, 0.545], ["Si", 0.587, 0.5482, 0.5541], ["Si", 0.5938, 0.5628, 0.9223], ["Si", 0.7059, 0.1306, 0.8962], ["N", 0.7459, 0.7127, 0.7878], ["N", 0.8079, 0.4092, 0.9447], ["N", 0.1369, 0.4267, 0.6795], ["Si", 0.7972, 0.9133, 0.8764], ["N", 0.8709, 0.7126, 0.9108], ["Si", 0.3629, 0.3764, 0.7599], ["N", 0.3908, 0.3509, 0.635], ["Si", 0.6986, 0.5417, 0.6742], ["N", 0.8948, 0.8511, 0.9807], ["N", 0.4738, 0.5665, 0.5226], ["Si", 0.2911, 0.225, 0.8282], ["N", 0.0794, 0.7775, 0.9474], ["N", 0.0233, 0.3808, 0.7982], ["N", 0.5032, 0.8354, 0.5566], ["Si", 0.3901, 0.8008, 0.5832], ["N", 0.1968, 0.1206, 0.832], ["Si", 0.0972, 0.9021, 0.7301], ["N", 0.8317, 0.2447, 0.6373], ["N", 0.3527, 0.4868, 0.9016], ["N", 0.8838, 0.9135, 0.4752], ["N", 0.5858, 0.8923, 0.8197], ["N", 0.3497, 0.7513, 0.6984], ["N", 0.9033, 0.4626, 0.5135], ["Si", 0.9566, 0.0139, 0.5691], ["N", 0.4958, 0.5182, 0.5936], ["Si", 0.3649, 0.2833, 0.6791], ["N", 0.9315, 0.7987, 0.6475], ["N", 0.2991, 0.9102, 0.5554], ["Si", 0.585, 0.8967, 0.8724], ["Si", 0.2259, 0.4731, 0.7178], ["Si", 0.982, 0.2894, 0.7653], ["Si", 0.1424, 0.1475, 0.6084], ["N", 0.6563, 0.6693, 0.5685], ["Si", 0.4707, 0.1836, 0.7954], ["N", 0.2849, 0.454, 0.5631], ["N", 0.8292, 0.8986, 0.8252], ["N", 0.4748, 0.6301, 0.9384], ["Si", 0.8016, 0.4564, 0.7564], ["Si", 0.1871, 0.6911, 0.5954], ["N", 0.0791, 0.1032, 0.5655], ["N", 0.1212, 0.8199, 0.6897], ["N", 0.4271, 0.0832, 0.9247], ["Si", 0.8015, 0.1951, 0.537], ["N", 0.173, 0.6025, 0.713], ["N", 0.4107, 0.2988, 0.9053], ["Si", 0.2158, 0.7366, 0.7131], ["Si", 0.1547, 0.2718, 0.9623], ["Si", 0.4691, 0.1803, 0.8942], ["Si", 0.5918, 0.3079, 0.5652], ["N", 0.5573, 0.9713, 0.7015], ["N", 0.6077, 0.3314, 0.6166], ["Si", 0.5704, 0.4003, 0.7973], ["Si", 0.3378, 0.6097, 0.9264], ["N", 0.6976, 0.0772, 0.4808], ["N", 0.6786, 0.637, 0.955], ["Si", 0.2112, 0.4319, 0.5175], ["N", 0.8878, 0.5478, 0.85], ["N", 0.1394, 0.1523, 0.9862], ["Si", 0.8349, 0.9011, 0.635], ["N", 0.9735, 0.4276, 0.5989], ["Si", 0.4624, 0.9347, 0.7965], ["N", 0.2211, 0.585, 0.9559], ["N", 0.0969, 0.9377, 0.4962], ["N", 0.2147, 0.7458, 0.5001], ["N", 0.2866, 0.7339, 0.909], ["Si", 0.7798, 0.9818, 0.5038], ["N", 0.8521, 0.0611, 0.5383], ["Si", 0.9338, 0.8298, 0.9327], ["N", 0.3248, 0.6768, 0.5819], ["Si", 0.1179, 0.2885, 0.6805], ["N", 0.8997, 0.132, 0.7018], ["N", 0.1037, 0.5536, 0.8161], ["N", 0.6904, 0.1245, 0.728], ["Si", 0.3984, 0.2645, 0.51], ["N", 0.0009, 0.2001, 0.8568], ["N", 0.5117, 0.2299, 0.4854], ["N", 0.5151, 0.8622, 0.6942], ["N", 0.8487, 0.3222, 0.7502], ["Si", 0.5953, 0.2318, 0.7252], ["Si", 0.8877, 0.2787, 0.8754], ["N", 0.3444, 0.3948, 0.7089], ["N", 0.5003, 0.0262, 0.5105], ["N", 0.9082, 0.9325, 0.9026], ["Si", 0.9663, 0.7171, 0.5602], ["N", 0.7294, 0.5366, 0.7244], ["Si", 0.2886, 0.8198, 0.7903], ["N", 0.9846, 0.3684, 0.8922], ["N", 0.9586, 0.8702, 0.5583], ["N", 0.199, 0.0384, 0.6325], ["N", 0.0606, 0.2573, 0.724], ["Si", 0.229, 0.0697, 0.6818], ["N", 0.768, 0.3647, 0.8636], ["N", 0.7132, 0.8596, 0.516], ["N", 0.6842, 0.0074, 0.8793], ["N", 0.6061, 0.2176, 0.9022], ["N", 0.4672, 0.0572, 0.77], ["N", 0.3636, 0.8764, 0.6251], ["Si", 0.8873, 0.6851, 0.7735], ["Si", 0.0901, 0.5598, 0.6725], ["N", 0.7465, 0.6662, 0.6566], ["N", 0.0747, 0.6618, 0.8816], ["N", 0.7749, 0.4609, 0.642], ["Si", 0.1109, 0.6829, 0.8334], ["N", 0.9908, 0.151, 0.7794], ["Si", 0.2437, 0.9294, 0.6049], ["N", 0.2017, 0.3336, 0.8398], ["N", 0.5132, 0.4137, 0.8402], ["Si", 0.9644, 0.8855, 0.8062], ["N", 0.5489, 0.6511, 0.7386], ["N", 0.4237, 0.169, 0.8436], ["Si", 0.7054, 0.3381, 0.9109], ["N", 0.2871, 0.9217, 0.9596], ["Si", 0.2222, 0.8832, 0.5081], ["N", 0.3273, 0.9287, 0.8207], ["N", 0.9933, 0.7448, 0.8049], ["Si", 0.7211, 0.3295, 0.6462], ["Si", 0.3193, 0.8149, 0.868], ["N", 0.6915, 0.3013, 0.6956], ["N", 0.1864, 0.2871, 0.9135], ["N", 0.6595, 0.1916, 0.5504], ["N", 0.1051, 0.3355, 0.5287], ["Si", 0.6493, 0.8115, 0.5573], ["Si", 0.4864, 0.5298, 0.7178], ["Si", 0.1572, 0.4284, 0.8063], ["N", 0.3441, 0.9995, 0.6948], ["N", 0.6958, 0.487, 0.7958], ["Si", 0.4549, 0.0598, 0.7179], ["Si", 0.3864, 0.8729, 0.6744], ["N", 0.2695, 0.1898, 0.507], ["N", 0.4198, 0.8196, 0.7711], ["N", 0.352, 0.2543, 0.7824], ["N", 0.9824, 0.7186, 0.5073], ["N", 0.194, 0.8235, 0.7546], ["Si", 0.1143, 0.6591, 0.5121], ["Si", 0.7155, 0.8545, 0.7978], ["N", 0.4856, 0.4469, 0.7595], ["N", 0.4685, 0.1982, 0.7029], ["Si", 0.9536, 0.4126, 0.9401], ["Si", 0.1077, 0.6342, 0.932], ["Si", 0.0197, 0.1202, 0.7307], ["Si", 0.4743, 0.411, 0.8866], ["Si", 0.7933, 0.2188, 0.7187], ["N", 0.0679, 0.9686, 0.8251], ["N", 0.1508, 0.8291, 0.606], ["N", 0.2856, 0.3517, 0.9741], ["N", 0.4463, 0.2937, 0.558], ["N", 0.995, 0.5485, 0.936], ["Si", 0.8952, 0.5247, 0.6221], ["N", 0.56, 0.4974, 0.674], ["Si", 0.053, 0.1129, 0.8228], ["Si", 0.206, 0.8363, 0.9318], ["Si", 0.8521, 0.8752, 0.726], ["N", 0.9506, 0.573, 0.6682], ["Si", 0.9107, 0.1335, 0.6514], ["Si", 0.7521, 0.4994, 0.8497], ["N", 0.9683, 0.9216, 0.7524], ["N", 0.9096, 0.0206, 0.6202], ["Si", 0.9735, 0.5067, 0.812], ["N", 0.2414, 0.4426, 0.7673], ["N", 0.3491, 0.8971, 0.4818], ["N", 0.1366, 0.5323, 0.4941], ["Si", 0.7352, 0.6968, 0.9089], ["Si", 0.6694, 0.616, 0.7624], ["N", 0.2409, 0.212, 0.6785], ["N", 0.5876, 0.4262, 0.9196], ["N", 0.797, 0.2775, 0.4961], ["Si", 0.752, 0.6981, 0.6054], ["N", 0.0391, 0.2167, 0.6388], ["Si", 0.3859, 0.5542, 0.5636], ["N", 0.7353, 0.9082, 0.7521], ["Si", 0.5896, 0.1329, 0.508], ["Si", 0.3361, 0.3315, 0.5877], ["N", 0.9046, 0.2666, 0.562], ["N", 0.8122, 0.2055, 0.9081], ["Si", 0.1665, 0.2089, 0.5403], ["Si", 0.9466, 0.6092, 0.8916], ["N", 0.1308, 0.6533, 0.6389], ["Si", 0.3701, 0.9662, 0.9199], ["N", 0.2323, 0.9208, 0.8874], ["N", 0.7913, 0.932, 0.6833], ["Si", 0.3022, 0.3647, 0.9215], ["N", 0.0311, 0.3348, 0.9714], ["Si", 0.2055, 0.9852, 0.8423], ["Si", 0.4273, 0.924, 0.5258], ["Si", 0.5117, 0.4286, 0.6316], ["N", 0.6834, 0.5896, 0.8808], ["N", 0.6901, 0.8165, 0.89], ["N", 0.5792, 0.2637, 0.7771], ["N", 0.1221, 0.0359, 0.7144], ["N", 0.6613, 0.4284, 0.5426], ["N", 0.7388, 0.839, 0.6016], ["N", 0.9034, 0.5459, 0.7707], ["Si", 0.9834, 0.8598, 0.5076], ["Si", 0.877, 0.6912, 0.6771], ["N", 0.2421, 0.7431, 0.8295], ["Si", 0.6896, 0.9896, 0.7146], ["N", 0.327, 0.3815, 0.4873], ["Si", 0.7681, 0.4114, 0.505], ["Si", 0.0963, 0.2963, 0.8753], ["N", 0.8759, 0.6404, 0.5902], ["N", 0.4482, 0.8784, 0.8873], ["Si", 0.0722, 0.7853, 0.6451], ["N", 0.0934, 0.6527, 0.5624]]}, "definitions": "The barrier for holes is the channel's valence edge less the insulator's, and that for electrons is the insulator's conduction edge less the channel's. By our own rule, the glass's valence edge passes over one filled level for every 20 anions, which in oxides usually puts it 0.2 to 0.7 eV under the highest, and with nitrogen can put it further. Its conduction edge passes over up to as many empty levels that are spread over fewer than ten atoms.", "notes_on_the_results": {"why_null": "Most of this design's stacks have no gap, so charge can cross their interfaces and pin the line-up. The mean barriers are left null, as are those of each stack with no gap."}, "run_times": ["r²SCAN and HSE06 on the channel's crystal in our DFT code (8 atoms): 64 s on 16 vCPUs (AMD EPYC).", "melt, quench and vibrations of the glass with PET-MAD, 6 runs (133 atoms): 1,193 to 2,616 s each on 4 vCPUs (AMD EPYC, Intel Xeon).", "r²SCAN relaxation of the glass in our DFT code, 4 runs (133 atoms): 79 to 290 s each on 16 vCPUs (AMD EPYC, Intel Xeon).", "levels of the glass in our DFT code, once with HSE06 and twice with dielectric-dependent PBE0, 4 runs (133 atoms): 159 to 554 s each on 16 vCPUs (AMD EPYC).", "r²SCAN relaxation of the glass in our DFT code, with no result, 2 runs: 426 to 489 s each on 16 vCPUs (AMD EPYC, Intel Xeon).", "melt and quench of the insulator on the channel with PET-MAD, 10 runs (299 atoms): 1,429 to 2,260 s each on 16 vCPUs (AMD EPYC).", "r²SCAN relaxation of the stack in our DFT code, 10 runs (299 atoms): 263 to 750 s each on 16 vCPUs (AMD EPYC, Intel Xeon)."]}